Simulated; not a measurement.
{"formula": "Gd2W2O9", "space_group": "P2_1/c", "property": "refractive index and optical absorption", "method": {"name": "r²SCAN by independent particles, moved to HSE06's gap, without excitons, local fields, phonons or spin–orbit coupling", "program": "dft", "known_error": "We have no test on magnets, and in our tests on 54 other crystals with direct gaps over 1.2 eV, it missed the refractive index measured below the gap by 3% on average."}, "notes": ["In a magnet one shift for all transitions is crude, and those within an ion's own shell, which colour many such crystals, are missing. If p, d or f levels of W form a band edge, spin–orbit coupling mixes them, which can brighten a weak or forbidden transition, though not one that parity forbids, and can shrink the spread between polarisations. r²SCAN misplaces the f levels of Gd, so the transitions from or to them are unreliable.", "The onsets share the error of HSE06's gap. In our tests on 35 oxides of early transition metals to which it gave over 4 eV, HSE06's gap was always wider than the measured one, mostly an edge of absorption, by 1.0 eV on average.", "Coordinates of k are in the reciprocal axes of the conventional cell.", "The remaining notes are on the crystal's structure and ground state.", "In a wide-gap oxide of Ti, V, Nb, Ta, Mo or W, the gap in r²SCAN is typically 0 to 15% below the measured edge of absorption, by our tests.", "r²SCAN can choose the wrong magnetic order, or give one to a crystal that really has none."], "caution": "The crystal's structure or ground state is in some doubt; see the notes after the results.", "values": {"refractive_index_at_long_wavelengths": 2.19, "electronic_permittivity": 4.78, "refractive_index_at_589_nm": 2.24, "refractive_index_at_589_nm_by_polarisation": {"at 43° from c": 2.19, "along b": 2.23, "at 25° from a": 2.31}, "birefringence_at_long_wavelengths": 0.101, "birefringence_at_589_nm": 0.117, "abbe_number": 28, "onset_of_direct_absorption_at_1_per_μm_eV": 4.75, "onset_above_band_gap_eV": 0.01, "onset_of_direct_absorption_at_10_per_μm_eV": 4.83, "direct_absorption_at_589_nm_per_μm": 0, "efficiency_of_an_ideal_solar_cell_0.5_μm_thick_by_direct_absorption_percent": 0.0}, "structure": {"cell": {"a": 7.579, "b": 9.726, "c": 9.19, "beta": 107.8}, "sites": [["Gd", "4e", 0.2107, 0.0474, 0.43], ["Gd", "4e", 0.2723, 0.0574, 0.8429], ["W", "4e", 0.0765, 0.7231, 0.4633], ["W", "4e", 0.4336, 0.7551, 0.7657], ["O", "4e", 0.0037, 0.0933, 0.1806], ["O", "4e", 0.0538, 0.1047, 0.6075], ["O", "4e", 0.0919, 0.2062, 0.931], ["O", "4e", 0.2366, 0.6341, 0.1439], ["O", "4e", 0.2455, 0.6848, 0.8643], ["O", "4e", 0.273, 0.6208, 0.5801], ["O", "4e", 0.3955, 0.2136, 0.3362], ["O", "4e", 0.4433, 0.0927, 0.6553], ["O", "4e", 0.489, 0.1153, 0.0909]], "relaxed_in": "r²SCAN", "starting_structure": "a calculated one from the Materials Project"}, "ground_state": {"method": "r²SCAN", "program": "dft", "energy_above_hull_meV_per_atom": 0, "magnetic_order": "antiferromagnetic", "kind_of_order_is_decided_in_this_method": false}, "notes_on_the_results": {"notes": ["Every transition is moved up by 1.09 eV, which makes the least direct gap 4.74 eV, as in HSE06. That is also its band gap, to within 0.02 eV.", "The transition across r²SCAN's least direct gap, at the zone-boundary point k = (0, 0.5, 0), is weak: its Kane energy 2|p|²/m is 0.20 eV, as a mean over polarisations. That is summed over the 2 transitions within about 0.03 eV of the lowest. The first transition at that point whose mean Kane energy is 1 eV or more lies 0.87 eV higher. But absorption is strong just above that gap, so the transition across the least direct gap doesn't describe the edge.", "Some polarisation reaches 1 per μm at 4.74 eV, and at 4.99 eV all of them do, a spread of 0.24 eV. The first polarisation lies at 22° from c and the last along b, 90° apart.", "Up to 12 eV, the mean ε₂, smoothed, has peaks of 7.5 at 6.1 eV and 5.5 at 10.7 eV.", "The remaining notes are on the crystal's structure and ground state.", "Learned potentials relaxed some other structures of this formula and put them higher, and DFT didn't calculate them, so one may still be lower.", "The magnetic order is undecided, since the lowest states are too close to rank with confidence."]}, "run_times": {"this_property": ["HSE06 single point with band energies (52 atoms, 8 k-points, bands at 6 k-points, spin-polarised): 2.2 min on 32 vCPUs (AMD EPYC).", "r²SCAN single point with independent-particle optics, 2 runs (52 atoms, 72 k-points, spin-polarised): 6.9 min (1 k-point for the optics, 221 empty bands) and 61 min (280 empty bands) on 16 vCPUs (AMD EPYC).", "Together these used 19 vCPU-hours."]}}